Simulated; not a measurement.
{"formula": "Sr3FeSn2O9", "space_group": "P-3m1", "property": "lattice thermal conductivity", "of": {"temperature_K": 300}, "method": {"name": "harmonic phonons by finite displacements in r²SCAN+U", "program": "Our DFT code for the forces and phonopy 4.13 for the interpolation, with our own scripts for the force constants and sums", "known_error": "In our tests of r²SCAN, 11 of 136 crystals with a measured structure had an imaginary mode, and in 7 crystals whose lowest mode was at 20i to 73i cm⁻¹, VASP's lay within 9 cm⁻¹ of it."}, "notes": ["The electrons are smeared by 0.15 eV, which weakens any anomaly that comes from the Fermi surface.", "r²SCAN can invent an imaginary mode in a magnetic metal: in our test it gave a stable ferromagnet (hcp Co) a large one, in two programs.", "The k-points can move a metal's low modes far: in our tests a denser mesh raised one by half in one metal, and made a large imaginary one real in another.", "The values leave out spin–orbit coupling.", "The remaining notes are on the crystal's structure and ground state.", "r²SCAN+U can choose the wrong magnetic order, or give one to a crystal that really has none."], "caution": "Some of these results are doubtful; see the notes after them.", "structure": {"cell": {"a": 5.646, "c": 6.941}, "sites": [["Sr", "1a", 0, 0, 0], ["Sr", "2d", "1/3", "2/3", 0.3413], ["Fe", "1b", 0, 0, 0.5], ["Sn", "2d", "1/3", "2/3", 0.8294], ["O", "3e", 0.5, 0, 0], ["O", "6i", 0.163, 0.837, 0.6599]], "relaxed_in": "r²SCAN+U (U = 2.5 eV on Fe)", "starting_structure": "a calculated one from the Alexandria database"}, "values": {"conductivity_W_per_m_K": null}, "ground_state": {"method": "r²SCAN+U", "program": "our DFT code", "energy_above_hull_meV_per_atom": 58, "magnetic_order": "ferromagnetic", "kind_of_order_is_decided_in_this_method": false}, "notes_on_the_results": {"notes": ["No conductivity was calculated, since the Boltzmann equation needs every phonon to be real.", "The imaginary modes weren't calculated again with more k-points, although too few can make one where the bands are steep.", "There are imaginary modes at 4 of the 4 wavevectors that were calculated. The lowest calculated mode is 137i cm⁻¹ at A. It has 100% of its kinetic energy on O. O moves furthest. So the crystal, as calculated, would distort at 0 K, unless zero-point motion prevents it. Heat can make such a structure stable, which harmonic phonons can't show.", "The remaining notes are on the crystal's structure and ground state.", "The magnetic order is undecided, since the lowest states are too close to rank with confidence.", "The Fe ions lie on a symmetry axis and, by a rough count from the net moment, may have their d level partly filled, and no run started from a Jahn–Teller distortion that alternates from ion to ion. So r²SCAN+U could have missed a gap that needs such a distortion, or an order of the orbitals or charges.", "The ground state's Fermi level lies about 0.5 eV below a gap of about 1.6 eV, with 1 hole between them for every 15 atoms.", "The crystal comes out as a metal with its U, which suits insulators: a U favours moments, and an order of charges or orbitals that would open a gap can be missed."]}, "run_times": {"this_property": ["Our DFT code, r²SCAN+U single point, 53 runs (spin-polarised): from 12 s (15 atoms, 288 k-points) to 2.0 min (30 atoms, 144 k-points) on 16 vCPUs, summing to 62 min.", "phonopy, phonon spectrum and thermal properties from given force constants (15 atoms): 2 s on 4 vCPUs (AMD EPYC).", "phonopy, phonon density of states from given force constants (15 atoms): 1 s on 4 vCPUs (AMD EPYC).", "Together these used 17 vCPU-hours."]}}